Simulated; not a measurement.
{"formula": "BaZn3Ga2", "space_group": "C2/m", "property": "optical response and colour of a metal", "method": {"name": "r²SCAN", "program": "dft", "known_error": "In our tests on 21 metals, its reflectance near 633 nm missed the measured one by 4 percentage points in the median, but by 19 to 28 in copper, TiN and AuAl₂, and in an earlier test by 38 in VN."}, "notes": ["The spectrum is that of independent particles, without local fields or spin–orbit coupling. The free electrons' damping isn't calculated, but taken as 0.1 eV. The transitions between bands are smeared by 0.1 eV, and their lifetimes, which would smooth peaks and dips, are left out.", "A reflectance is a flat surface's at normal incidence, and the colour is that of its mirror reflection in daylight. They and ε are means over polarisations. The film is free-standing and has that mean ε, and the sunlight is AM1.5G. The sphere is far smaller than the wavelength, and a value for a range is a mean over photon energy.", "The lowest plasmon is taken as the first energy at which ε₁ rises through zero with an ε₂ under 2, or under 5 if that zero is sharp. The strongest peak of energy loss can lie far higher. Over 8 eV ε₁ often grazes zero, so the plasmon can be many eV wide, and another zero could have counted. Its energy hasn't been tested against measurement."], "structure": {"cell": {"a": 17.291, "b": 4.291, "c": 7.251, "beta": 114.65}, "sites": [["Ba", "4i", 0.1101, 0, 0.1239], ["Zn", "4i", 0.0768, 0, 0.6039], ["Zn", "4i", 0.3196, 0, 0.1298], ["Zn", "4i", 0.3298, 0, 0.4971], ["Ga", "4i", 0.2355, 0, 0.7281], ["Ga", "4i", 0.4982, 0, 0.308]], "relaxed_in": "r²SCAN", "starting_structure": "a calculated one from the Alexandria database"}, "values": {"unscreened_plasma_energy_of_free_electrons_eV": 4.09, "least_unscreened_plasma_energy_over_polarisations_eV": 3.24, "polarisation_of_plasmon_and_onset": "in the direction in which the crystal conducts best", "lowest_plasmon_eV": 11.52, "interband_onset_eV": null, "reflectance_percent": {"450 nm": 67, "550 nm": 61, "633 nm": 61, "650 nm": 61}, "permittivity_at_633_nm": {"ε1": 2.6, "ε2": 33}, "interband_ε2": {"0.5 eV": 50, "0.75 eV": 44, "1 eV": 35, "1.25 eV": 31, "1.5 eV": 30, "2 eV": 33, "3 eV": 18, "5 eV": 4.3}, "colour_CIELAB": {"L*": 83, "a*": 2, "b*": -4, "C*": 4}, "sunlight_absorbed_by_an_opaque_piece_percent": 37, "daylight_through_a_10_nm_film_percent": 13, "width_of_hyperbolic_range_eV": 0.0, "absorption_of_a_small_sphere_in_water_um2_per_um3": {"400 to 700 nm": 9.6, "700 to 1350 nm": 4.0}, "mean_interband_ε2_from_800_to_2500_nm": 37}, "ground_state": {"method": "r²SCAN", "program": "dft", "energy_above_hull_meV_per_atom": 109, "magnetic_order": "none"}, "notes_on_the_results": {"notes": ["The free electrons' plasma energy is 4.09 eV (5.0 along b, 3.8 at 6° from a and 3.2 nearly perpendicular to the ab plane). The plasmon is given for light polarised in the direction in which the crystal conducts best. That polarisation's ε₁ first rises through zero at 1.30 eV, but with an ε₂ of 25 that is too damped to count as a plasmon. The lowest zero that is sharp, or has little loss, is the plasmon at 11.52 eV.", "For light polarised in the direction in which the crystal conducts best, the ε₂ of the transitions between bands is already over 1 at 0.3 eV, the lowest energy that is looked at, so no onset is given. A clear window, in which it stays under 1 just above the plasmon, is looked for only where the plasmon lies under 5 eV.", "At 633 nm, by axis, ε is −6.8 + 24i nearly perpendicular to the bc plane, 7.1 + 35i at 3° from c and 7.6 + 39i along b. Depending on the polarisation, the reflectance runs from 60 to 62%, a contrast of 2 points.", "The absorption of a small sphere of it in water has no strong, clear peak between 0.5 and 5 eV, but rises to 80 μm² per μm³ by 5 eV. The sphere's plasmon needs ε₁ near −3.5 and a small ε₂.", "From 0.54 eV to 2.19 eV, ε₁ is negative for one polarisation and positive for another. But to count as hyperbolic it has to be larger in size than ε₂ in both, and no such range is 0.05 eV wide. Within that stretch it comes nearest at 0.89 eV, where ε is −17 + 37i along b and 11 + 25i perpendicular to the ab plane."]}, "run_times": {"this_property": ["r²SCAN single point with independent-particle optics (12 atoms, 240 k-points, 60-point k-mesh for the optics, 154 bands, k·p interpolation between the k-points): 62 s on 16 vCPUs (Intel Xeon)."]}}